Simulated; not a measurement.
{"formula": "K3B6O10Cl", "space_group": "R3m", "property": "relaxed structure and ground state", "method": {"name": "r²SCAN+D3", "program": "dft", "in_general": "The crystal is relaxed with density functional theory in a plane-wave PAW code, using r²SCAN+D3, with spin. That is r²SCAN, a meta-GGA functional, with the D3(BJ) correction for dispersion forces. DFT starts from a learned potential's guess (PET-MAD or PET-OMat) where that lies near the starting structure, and from the starting structure too where the guess goes far. A few collinear magnetic orders are tried wherever a moment survives, and the relaxation keeps the starting symmetry unless such an order lowers it. All this is at 0 K, for perfectly ordered crystals, without zero-point energy, spin–orbit coupling or a Hubbard U. D3 adds an attraction between pairs of atoms, whose strength goes by their elements and their numbers of neighbours. It is used with Becke–Johnson damping and without its three-body term. D4 has one, but its pair terms differ too, since they depend on charges and have other fitted numbers. In the binding between layers, chains or molecules, that difference outweighed the triples in about half of 38 crystals that we compared. For some elements the pairs' strength can change abruptly with the number of neighbours, which put steps of up to 75 meV per atom in the energies of their measured crystals as we scaled the cells. Such steps turned up with Cr, Mn, Fe, Co, Ni, Ge, Mo, Tc, Ru, Pd, In, Sn, W, Re, Tl and Pb, though seldom with some of them."}, "structure": {"cell": {"a": 10.049, "c": 8.781}, "sites": [["K", "9b", 0.1537, 0.8463, 0], ["B", "9b", 0.1511, 0.8489, 0.5546], ["B", "9b", 0.2461, 0.7539, 0.3355], ["O", "3a", 0, 0, 0.6586], ["O", "9b", 0.2237, 0.7763, 0.4943], ["O", "18c", 0.0989, 0.4314, 0.2572], ["Cl", "3a", 0, 0, 0.2116]], "relaxed_in": "r²SCAN+D3", "starting_structure": "a measured one from the Crystallography Open Database", "before_relaxation": {"space_group": "R3m", "cell": {"a": 10.062, "c": 8.836}, "sites": [["K", "9b", 0.1538, 0.8462, 0], ["B", "9b", 0.1508, 0.8492, 0.5546], ["B", "9b", 0.2459, 0.7541, 0.336], ["O", "3a", 0, 0, 0.6602], ["O", "9b", 0.2232, 0.7768, 0.4936], ["O", "18c", 0.0991, 0.4316, 0.2577], ["Cl", "3a", 0, 0, 0.2112]]}}, "values": {"volume_Å3_per_atom": 12.8, "density_g_per_cm3": 2.45, "formation_energy_eV_per_atom": -2.585, "band_gap_eV": 6.15, "least_direct_gap_eV": 6.15, "magnetic_order": "none"}, "measured": ["Measured at an unlisted temperature: a = 10.062 Å and c = 8.836 Å (Wu et al., Journal of the American Chemical Society, 2011; COD 4106144). The relaxed volume is 0.9% smaller. In the measured cell, the relaxed fractional coordinates put every atom within 0.02 Å of its measured place."], "notes_on_the_results": {"notes": ["Relaxed K₃B₆O₁₀Cl: space group R3m, 20 atoms in the primitive cell, 12.80 Å³ per atom, 2.45 g/cm³", "Neighbours: K has 6 O (4 at 2.76 and 2 at 2.83 Å) and 2 Cl at 3.26 and 3.30 Å. B1 has 3 O (2 at 1.36 and 1 at 1.37 Å). B2 has 4 O (1 at 1.45, 2 at 1.46 and 1 at 1.52 Å). O1 has 3 B at 1.52 Å. O2 and O3 have 2 B at 1.36 to 1.46 Å (124 to 128° apart) and 2 K at 2.76 to 2.83 Å. Cl has 6 K (3 at 3.26 and 3 at 3.30 Å). The shortest K–B distance is 3.11 Å.", "Formation energy: −2.585 eV per atom, from bcc K (space group Im-3m), α-rhombohedral B (space group R-3m), O₂ molecules and Cl₂ molecules.", "Magnetism: no moments survive from a start with parallel spins.", "Band gap (r²SCAN+D3): 6.15 eV, direct, at Γ."]}, "run_times": {"this_calculation": ["r²SCAN+D3 single point, 2 runs (20 atoms): 14 s (54 k-points, spin-polarised) and 14 s (160 k-points) on 4 vCPUs (AMD EPYC).", "r²SCAN+D3 relaxation (20 atoms, 54 k-points, 6 steps): 11 s on 16 vCPUs (AMD EPYC).", "r²SCAN+D3 single point with band energies (20 atoms, 54 k-points, bands at 44 k-points): 6 s on 16 vCPUs (AMD EPYC).", "r²SCAN+D3 single point with band energies (20 atoms, 54 k-points, bands at 3 k-points): 7 s on 4 vCPUs (AMD EPYC).", "s-dftd3, D3 dispersion energies at several volumes (20 atoms): 2 s on 4 vCPUs (Intel Xeon).", "Together these used 7.0 vCPU-minutes."]}}